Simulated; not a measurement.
{"formula": "Ca2FeAl2HSi4BO16", "space_group": "P-1", "property": "band gap and magnetic moments under pressure", "method": {"name": "r²SCAN+U (U = 2.5 eV on Fe), from cells of slightly less and more volume with the shape and atoms relaxed, at 0 K", "program": "dft", "known_error": "In our tests of r²SCAN on nine mostly stiff crystals without moments, the gap's dE/d ln V was on average 1.0 eV from the measured one and its dE/dP 7 meV per GPa, though a soft crystal's error per GPa can be many times that, and those tests say nothing of a magnet's slopes."}, "notes": ["The remaining notes are on the crystal's structure and ground state.", "In our tests on oxides, the gap in r²SCAN with a U missed measured ones by 0.5 eV on average, and was about as often too wide as too narrow.", "r²SCAN+U can choose the wrong magnetic order, or give one to a crystal that really has none."], "caution": "Some of these results are doubtful; see the notes after them.", "structure": {"cell": {"a": 7.13, "b": 8.982, "c": 9.213, "alpha": 88.33, "beta": 77.4, "gamma": 81.71}, "sites": [["Ca", "2i", 0.185, 0.4178, 0.0991], ["Ca", "2i", 0.2505, 0.8937, 0.6525], ["Fe", "2i", 0.2328, 0.611, 0.4102], ["Al", "2i", 0.0529, 0.2461, 0.8008], ["Al", "2i", 0.3518, 0.0783, 0.9354], ["H", "2i", 0.0089, 0.8769, 0.9578], ["Si", "2i", 0.2075, 0.2659, 0.4503], ["Si", "2i", 0.2188, 0.9774, 0.2749], ["Si", "2i", 0.3042, 0.5103, 0.7438], ["Si", "2i", 0.3588, 0.7302, 0.9802], ["B", "2i", 0.4622, 0.2111, 0.6337], ["O", "2i", 0.0219, 0.9343, 0.2423], ["O", "2i", 0.0508, 0.3108, 0.6041], ["O", "2i", 0.0964, 0.1779, 0.9948], ["O", "2i", 0.1257, 0.4334, 0.8438], ["O", "2i", 0.1308, 0.131, 0.3723], ["O", "2i", 0.2047, 0.677, 0.1232], ["O", "2i", 0.227, 0.4036, 0.3384], ["O", "2i", 0.2365, 0.6382, 0.6332], ["O", "2i", 0.2788, 0.884, 0.8996], ["O", "2i", 0.3246, 0.1458, 0.7456], ["O", "2i", 0.3284, 0.8598, 0.3817], ["O", "2i", 0.3804, 0.0051, 0.1275], ["O", "2i", 0.401, 0.586, 0.8648], ["O", "2i", 0.4168, 0.1887, 0.4869], ["O", "2i", 0.4365, 0.255, 0.9804], ["O", "2i", 0.4682, 0.3746, 0.657]], "relaxed_in": "r²SCAN+U (U = 2.5 eV on Fe)", "starting_structure": "a calculated one from the Materials Project"}, "values": {"gap_slope_with_pressure_meV_per_GPa": 0.5, "gap_slope_with_log_volume_eV": -0.06, "least_direct_gap_slope_with_log_volume_eV": -0.1, "log_moment_slope_with_log_volume": -0.01, "hydrostatic_bulk_modulus_GPa": 123}, "ground_state": {"method": "r²SCAN+U", "program": "dft", "energy_above_hull_meV_per_atom": 0, "band_gap_eV": 3.29, "magnetic_order": "ferromagnetic", "kind_of_order_is_decided_in_this_method": false}, "notes_on_the_results": {"notes": ["With 2% less and more volume (steps of 0.02 in ln V), and the shape and atoms relaxed, in the same magnetic order, the pressure changes by +2.55 and −2.37 GPa, which is a bulk modulus of 123 GPa. Each 1% of volume changes a by 0.27%, b by 0.33% and c by 0.38%, and the angles too.", "The r²SCAN+U gap changes by −2 meV when squeezed and by −4 meV when stretched, so dE/d ln V is −0.06 eV and dE/dP is 0.5 meV per GPa. The two sides differ, so that slope is rough.", "The least direct gap changes by −1 meV when squeezed and by −5 meV when stretched, so its dE/d ln V is −0.10 eV and its dE/dP is 0.8 meV per GPa. The two sides differ, so that slope is rough.", "The integral of the spin density's size, which is 0.15 μB per atom, changes by +0.01% when squeezed and by −0.01% when stretched, so d ln m/d ln V is −0.01. The net moment doesn't change.", "A slope of under 1 eV in the volume is within the method's error, so even its sign is unsure.", "The remaining notes are on the crystal's structure and ground state.", "The magnetic order is undecided, since the lowest states are too close to rank with confidence.", "The gap depends on the order: in r²SCAN+U and on the same k-points, another state, with opposed spins and no net moment, has a gap that is 0.05 eV wider."]}, "run_times": {"this_property": ["r²SCAN+U relaxation in a fixed cell, 9 runs (54 atoms, 72 k-points, spin-polarised): from 3.5 min (4 steps) to 9.1 min (6 steps) on 16 vCPUs (AMD EPYC), summing to 51 min.", "r²SCAN+U single point with band energies, 3 runs (54 atoms, 72 k-points, spin-polarised): from 2.0 min (bands at 65 k-points) to 3.2 min (bands at 66 k-points) on 16 vCPUs (AMD EPYC), summing to 7.5 min.", "Together these used 16 vCPU-hours."]}}